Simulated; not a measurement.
{"formula": "C15H15IN2O4", "space_group": "Cc", "property": "Bader charges", "method": {"name": "r²SCAN+rVV10, with Bader's analysis of the density", "program": "our DFT code", "known_error": "In our tests on over 100 crystals, our DFT code's and VASP's mean charges of an element differed by 0.01 e in the median, and by about 0.3 e at most, in perchlorates, where our DFT code's match a calculation with all the electrons."}, "notes": ["Sites are numbered by element in the order of the structure's list, and are given only where an element's atoms differ by 0.05 e or more.", "A Bader charge is not an oxidation state: in a salt it's usually smaller, and in an alloy it also counts how the atoms share the space.", "Our own script averages the atoms' charges, and gives any maximum of the density on a bond between two like atoms of a non-metal or metalloid to those atoms.", "The values leave out spin–orbit coupling.", "The remaining notes are on the crystal's structure and ground state.", "In a crystal of molecules, the gap in r²SCAN+rVV10 was typically 35 to 45% narrower than by G₀W₀ in our tests."], "structure": {"cell": {"a": 10.084, "b": 12.04, "c": 12.889, "beta": 102.81}, "sites": [["C", "4a", 0, 0.0119, 0], ["C", "4a", 0.0266, 0.3732, 0.8907], ["C", "4a", 0.0496, 0.0541, 0.8281], ["C", "4a", 0.1311, 0.0452, 0.0491], ["C", "4a", 0.1506, 0.3423, 0.5501], ["C", "4a", 0.1504, 0.2581, 0.2183], ["C", "4a", 0.1619, 0.2125, 0.3197], ["C", "4a", 0.1786, 0.088, 0.8787], ["C", "4a", 0.2204, 0.0829, 0.9892], ["C", "4a", 0.2664, 0.269, 0.1762], ["C", "4a", 0.2862, 0.1743, 0.376], ["C", "4a", 0.3256, 0.478, 0.8326], ["C", "4a", 0.3894, 0.2275, 0.2316], ["C", "4a", 0.4009, 0.1778, 0.3316], ["C", "4a", 0.4582, 0.4844, 0.3876], ["H", "4a", 0.0165, 0.0554, 0.7422], ["H", "4a", 0.0294, 0.3184, 0.0931], ["H", "4a", 0.1048, 0.2606, 0.5549], ["H", "4a", 0.0781, 0.4893, 0.5703], ["H", "4a", 0.0717, 0.2052, 0.3516], ["H", "4a", 0.0971, 0.4047, 0.752], ["H", "4a", 0.1627, 0.0412, 0.135], ["H", "4a", 0.1314, 0.3675, 0.4668], ["H", "4a", 0.2606, 0.3358, 0.5813], ["H", "4a", 0.2575, 0.3068, 0.0988], ["H", "4a", 0.2946, 0.137, 0.4537], ["H", "4a", 0.3006, 0.4783, 0.7457], ["H", "4a", 0.3227, 0.1068, 0.0288], ["H", "4a", 0.3287, 0.4558, 0.0116], ["H", "4a", 0.4776, 0.2353, 0.197], ["O", "4a", 0.0261, 0.2881, 0.164], ["O", "4a", 0.0493, 0.3902, 0.9889], ["O", "4a", 0.0909, 0.4199, 0.6103], ["O", "4a", 0.4169, 0.4755, 0.0611], ["N", "4a", 0.1185, 0.4044, 0.834], ["N", "4a", 0.2404, 0.4436, 0.8872], ["I", "4a", 0.3161, 0.1432, 0.7891]], "relaxed_in": "r²SCAN+rVV10", "starting_structure": "a measured one from the Crystallography Open Database"}, "values": {"mean_charges_e": {"C": 0.22, "H": 0.21, "O": -1.23, "N": -0.86, "I": 0.13}, "charges_of_unlike_sites_e": {"C1": 0.58, "C2": 1.44, "C3": 0.0, "C4": -0.01, "C5": 0.47, "C6": 0.56, "C7": -0.01, "C8": -0.27, "C9": -0.01, "C10": -0.02, "C11": -0.02, "C12": 0.64, "C13": -0.03, "C14": -0.01, "C15": 0.01, "H1": 0.1, "H2": 0.65, "H3": 0.02, "H4": 0.63, "H5": 0.07, "H6": 0.52, "H7": 0.08, "H8": 0.04, "H9": 0.03, "H10": 0.08, "H11": 0.08, "H12": 0.1, "H13": 0.09, "H14": 0.63, "H15": 0.06, "O1": -1.23, "O2": -1.27, "O3": -1.2, "O4": -1.21, "N1": -0.89, "N2": -0.83}, "mean_basin_volumes_Å3": {"C": 10.1, "H": 5.3, "O": 17.2, "N": 13.3, "I": 46.2}}, "ground_state": {"method": "r²SCAN+rVV10", "program": "our DFT code", "energy_above_hull_meV_per_atom": 256, "magnetic_order": "none"}, "notes_on_the_results": {"notes": ["The basins leave out 2% of the cell, where the density is under 0.001 electrons per bohr³.", "The remaining notes are on the crystal's structure and ground state.", "Its volume ends 6% smaller than in the measured structure from which it began. The calculation leaves out thermal and zero-point expansion."]}, "run_times": {"this_property": ["Our DFT code, r²SCAN+rVV10 single point with Bader charges (74 atoms, 60 k-points): 41 s on 16 vCPUs (AMD EPYC)."]}}